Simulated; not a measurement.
{"formula": "RbVOF3", "space_group": "Pbam", "property": "relaxed structure and formation energy", "method": {"name": "r²SCAN+U (U = 1 eV on V)", "program": "dft", "known_error": "On oxides and halides with a U in our tests, it missed measured formation enthalpies by 0.03 eV per atom and volumes by 1% on average. Its competing phases and elements may have used one too. Put on one zero, their energies agreed within 0.13 meV per atom in nine of ten, but about one magnetic run in fifty ended in another state."}, "notes": ["A learned potential took the relaxation's first steps, and DFT finished it. No distortion of lower symmetry was looked for, except any that an order of spins or orbitals brings, so the crystal may be unstable against one.", "The hull is built from a list of measured and predicted phases of these elements, in the same method. Most of those were relaxed by a learned potential and then loosely by DFT, which in a few left the potential's cell as it was.", "The energies of the metals with a U, and of O₂, F₂ and Cl₂, each have a shift that is fitted to measured formation enthalpies.", "In our tests on fluorides of Cr and Co, the method favoured the metal's higher valence by about 0.2 eV per metal atom, which bears on the energy above the hull.", "A label such as F1 counts that element's sites, in the structure's order.", "The formation energy is relative to bcc Rb, V's fitted energy, O₂'s fitted energy and F₂'s fitted energy.", "Its gap is called direct or indirect in the zone of the magnetic cell, which is twice as large as the crystal's primitive cell and folds its bands.", "In our tests on five chlorides and bromides, the gap in r²SCAN with a U was up to 1.5 eV too narrow. We have tested no fluoride, whose gap may be several eV too narrow.", "r²SCAN+U can choose the wrong magnetic order, or give one to a crystal that really has none.", "A U can give moments to a compound with one d electron that really has none, as it does the metal SrVO₃, and VO₂, whose ions really pair."], "caution": "Some of these results are doubtful; see the notes after them.", "structure": {"cell": {"a": 6.746, "b": 14.847, "c": 3.87}, "sites": [["Rb", "4g", 0.193, 0.1682, 0], ["V", "4h", 0.1569, 0.4127, 0.5], ["O", "4h", 0.1114, 0.891, 0.5], ["F", "4g", 0.1101, 0.4145, 0], ["F", "4h", 0.0325, 0.2985, 0.5], ["F", "4h", 0.1553, 0.5438, 0.5]], "relaxed_in": "r²SCAN+U (U = 1 eV on V)", "before_relaxation": {"source": "a calculated one from the Materials Project", "space_group": "Pbam", "cell": {"a": 6.703, "b": 14.718, "c": 3.86}, "sites": [["Rb", "4g", 0.1946, 0.1681, 0], ["V", "4h", 0.1597, 0.4128, 0.5], ["O", "4h", 0.1038, 0.8923, 0.5], ["F", "4g", 0.1117, 0.414, 0], ["F", "4h", 0.0377, 0.2972, 0.5], ["F", "4h", 0.1537, 0.545, 0.5]]}}, "values": {"formation_energy_eV_per_atom": -2.995, "energy_above_hull_meV_per_atom": 3, "band_gap_eV": 2.57, "gap_is_direct": true, "least_direct_gap_eV": 2.57, "density_g_per_cm3": 3.59, "volume_Å3_per_atom": 16.15, "magnetic_order": "antiferromagnetic", "kind_of_order_is_decided_in_this_method": true, "net_moment_μB_per_formula_unit": 0.0, "dimensions_of_bonding": 3, "is_polar": false, "nearest_neighbours_Å": {"V–O": 1.6, "V–F": 1.89, "Rb–F": 2.86}, "neighbours": {"Rb": "7 F at 2.86 to 3.07 Å and 2 O at 2.95 Å", "V": "1 O at 1.60 Å and 5 F (4 at 1.89 to 1.96 and 1 at 2.20 Å) [VOF₅ octahedron, uneven bonds, angles 73 to 105°]", "O": "1 V at 1.60 Å and 2 Rb at 2.95 Å", "F1": "2 V at 1.96 Å (161° apart) and 1 Rb at 3.07 Å", "F2": "1 V at 1.89 Å and 4 Rb (2 at 2.94 and 2 at 3.04 Å)", "F3": "2 V at 1.95 and 2.20 Å (107° apart) and 2 Rb at 2.86 Å"}, "shortest_distances_of_other_pairs_Å": {"V–V": 3.35, "Rb–Rb": 3.87, "Rb–V": 3.87}, "lowest_mixture_of_other_formulas": [{"formula": "Rb2VF6", "space_group": "C2/m", "share_of_atoms": 0.75, "formation_energy_eV_per_atom": -3.175, "structure_is_by_analogy": true}, {"formula": "VO2", "space_group": "P2_1/c", "share_of_atoms": 0.25, "formation_energy_eV_per_atom": -2.465, "structure_is_from": "our own calculations"}], "energy_above_that_mixture_meV_per_atom": 3}, "measured": ["Measured: volume 15.86 Å³/atom (93 K, diffraction)."], "notes_on_the_results": {"notes": ["Through its 1 O and 5 F, V shares an edge with 1 V, and corners with 2 V (V–F–V 161°). That count leaves out Rb.", "Another structure of this formula, a measured one (COD 4307201) in space group Pbam too, is level with the crystal, and has nearly the same volume.", "Occupations of the d shells' natural orbitals, out of 1 for each spin, with U = 1 eV on V: V, majority 0.99, 0.36, 0.30, 0.29, 0.19 and minority 0.31, 0.23, 0.22, 0.18, 0.08.", "The electrons with a U may settle in several states, and this is the lowest that a search found in this cell."]}, "run_times": {"relaxation_and_ground_state": ["The learned potential PET-OMat, first guess at the structure, which DFT may not use (24 atoms): 15 s on 4 vCPUs (AMD EPYC).", "r²SCAN+U single point, 10 runs (24 atoms): from 12 s (24 k-points, light settings) to 54 s (24 k-points, spin-polarised, light settings) on 4 vCPUs (AMD EPYC), summing to 5.5 min.", "r²SCAN+U single point, 13 runs (spin-polarised): from 13 s (48 atoms, 18 k-points, light settings) to 73 s (48 atoms, 75 k-points) on 16 vCPUs (AMD EPYC), summing to 5.1 min.", "r²SCAN+U search for the lowest filling of the orbitals, 2 runs (spin-polarised, light settings): 37 s (48 atoms, 4 k-points) and 64 s (24 atoms, 8 k-points) on 4 vCPUs (AMD EPYC).", "r²SCAN+U relaxation, 2 runs (spin-polarised): 27 s (24 atoms, 24 k-points, 7 steps) and 2.2 min (48 atoms, 75 k-points, 4 steps) on 16 vCPUs (AMD EPYC).", "r²SCAN+U single point with band energies, 2 runs (48 atoms, 75 k-points, spin-polarised): 98 s (bands at 32 k-points) and 2.0 min (bands at 56 k-points) on 16 vCPUs (AMD EPYC).", "Together these used 3.6 vCPU-hours."]}}